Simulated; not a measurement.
{"formula": "PbVWO6", "space_group": "C2", "property": "a calculation that gave no result", "of": {"calculation": "magnetocrystalline anisotropy", "settings": {"functional": "r2SCAN", "self-consistent": false}}, "method": {"name": "magnetocrystalline anisotropy, for the crystal as relaxed in r²SCAN+U (U = 1 eV on V and 3 eV on W)", "program": "dft"}, "notes": ["The remaining notes are on the crystal's structure and ground state.", "r²SCAN+U can choose the wrong magnetic order, or give one to a crystal that really has none.", "A U can give moments to a compound with one d electron that really has none, as it does the metal SrVO₃, and VO₂, whose ions really pair."], "caution": "The crystal's structure or ground state is in some doubt; see the notes after the results.", "structure": {"cell": {"a": 5.078, "b": 9.065, "c": 5.338, "beta": 91.36}, "sites": [["Pb", "2a", 0, 0, 0], ["V", "2b", 0, 0.3328, 0.5], ["W", "2b", 0, 0.658, 0.5], ["O", "4c", 0.1162, 0.4967, 0.2999], ["O", "4c", 0.1955, 0.1852, 0.2929], ["O", "4c", 0.1981, 0.7996, 0.3031]], "relaxed_in": "r²SCAN+U (U = 1 eV on V and 3 eV on W)", "starting_structure": "a calculated one from the Alexandria database"}, "ground_state": {"method": "r²SCAN+U", "program": "dft", "energy_above_hull_meV_per_atom": 43, "magnetic_order": "ferromagnetic", "kind_of_order_is_decided_in_this_method": false}, "notes_on_the_results": {"notes": ["The anisotropy is not settled, since second variation couldn't be solved, and self-consistent runs alone aren't made for an order of so low a symmetry. The finest k-mesh has 135 points, with a smearing of 0.05 eV.", "The remaining notes are on the crystal's structure and ground state.", "The magnetic order is undecided, since the lowest states are too close to rank with confidence.", "The gap depends on the order: in r²SCAN+U and on the same k-points, another state, with opposed spins and no net moment, has a gap that is 0.18 eV wider."]}, "run_times": {"this_calculation": ["r²SCAN single point with force-theorem magnetic anisotropy, stopped by an error (9 atoms, 81 k-points, spin-polarised): 42 s on 16 vCPUs (Intel Xeon).", "r²SCAN single point, 2 runs (9 atoms, spin-polarised): 45 s (81 k-points) and 67 s (135 k-points) on 4 vCPUs (Intel Xeon).", "pymatgen, Ewald sums of magnetic dipoles: 1 s on 4 vCPUs (Intel Xeon).", "Together these used 19 vCPU-minutes."]}}